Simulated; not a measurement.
{"formula": "WNi2Ir2", "space_group": "C2/m", "property": "magnetic ground state among collinear orders", "method": {"name": "r²SCAN", "program": "dft", "known_error": "On metals of V to Ni other than oxides and halides in our tests, it told rightly whether a magnet has a net moment or is an antiferromagnet in 82 of 96, made strong magnets' net moments 14% too large on average, and gave moments to 13 of 22 that have no magnetic order. Its competing phases and elements may have used any of our builds. Put on one zero, their energies agreed within 0.13 meV per atom in nine of ten, but about one magnetic run in fifty ended in another state."}, "notes": ["The moments are spins alone, and a site's is that within a sphere whose radius is about 0.4 of its atom's shortest bond.", "The values with spin–orbit coupling rest on a further run, with no atom moved and the spins started along c. All the others leave it out.", "Moments that are too large can reverse the polarisation's sign, as they do in iron.", "In our tests r²SCAN made most magnetic metals' net moments too large, a few by over half. A weak moment can be several times too large, and even a large one may not be real."], "caution": "Some of these results are doubtful; see the notes after them.", "structure": {"cell": {"a": 8.346, "b": 3.714, "c": 5.875, "beta": 134.08}, "sites": [["W", "2a", 0, 0, 0], ["Ni", "4i", 0.2022, 0, 0.8109], ["Ir", "4i", 0.4031, 0, 0.6012]], "relaxed_in": "r²SCAN", "starting_structure": "a calculated one from the Alexandria database"}, "values": {"magnetic_order": "ferromagnetic", "kind_of_order_is_decided_in_this_method": false, "net_moment_μB_per_formula_unit": 0.72, "magnetisation_T": 0.13, "site_moments_μB": {"Ni": 0.27, "Ir": 0.11}, "spin_polarisation_at_fermi_level_percent": -32, "with_spin_orbit": {"sizes_of_spin_moments_μB": {"Ni": 0.2}, "net_spin_moment_μB_per_formula_unit": 0.55}, "without_it_on_the_same_k_points": {"sizes_of_spin_moments_μB": {"Ni": 0.29}, "net_spin_moment_μB_per_formula_unit": 0.77}, "list_of_orders": [{"order": "parallel spins", "energy_meV_per_magnetic_atom": 0}, {"order": "no moments", "energy_meV_per_magnetic_atom": 3.7}]}, "ground_state": {"method": "r²SCAN", "program": "dft", "energy_above_hull_meV_per_atom": 105}, "notes_on_the_results": {"notes": ["By their coarse meshes of k-points, the list's energies can be several meV off.", "The polarisation is averaged over about 0.1 eV, and is negative since it favours the minority spin.", "The magnetic order is undecided, since the lowest states are too close to rank with confidence. One of them has no moments, and the values are for another. DFT often gives a metal weak moments that the real one lacks, so this one's may not be real.", "This is the lowest state found from 13 collinear starts. The list's distances and energies, per Ni, are from rougher runs with fewer k-points, on the structure relaxed from parallel spins. With the two compared states relaxed and with the full k-points, the best other state lies 3.1 meV per Ni higher."]}}